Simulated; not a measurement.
{"material": "amorphous Hf₇₈Sc₂₂ oxide", "nominal_atomic_percent": {"Hf": 26.99, "O": 65.4, "Sc": 7.61}, "how_its_cells_were_made": "The learned potential PET-MAD-S 1.6 cooled 6 melts of about 103 atoms (starting temperature 4200 to 4500 K) at 91 to 300 K/ps, with its pressure corrected to DFT's, to 45% of their starting temperature, and then to 300 K in a few ps. VASP, in r²SCAN+rVV10 without spin, then relaxed each glass's atoms and volume at 0 K. Springs kept the hot anions from pairing. So fast a quench leaves more disorder than a real glass has, and the composition may really crystallise or unmix.", "cell": "Number 2 of 6. One cell's values scatter about the glass's.", "atoms_in_the_cell": {"Hf": 27, "O": 66, "Sc": 8}, "structure": {"method": "A learned potential's quench, last relaxed in r²SCAN+rVV10 by our DFT code.", "cubic_cell_side_angstrom": 10.746, "positions_angstrom": {"Hf": [[5.13, 0.13, 7.01], [2.55, 1.12, 2.83], [1.77, 0.24, 6.41], [5.21, 3.03, 5.52], [0.1, 2.92, 1.6], [3.32, 8.85, 4.64], [10.68, 9.52, 1.15], [8.16, 7.72, 2.74], [9.67, 0.43, 3.9], [5.51, 2.44, 2.2], [2.73, 3.87, 10.69], [6.26, 6.19, 0.7], [7.86, 0.09, 9.52], [3.28, 7.9, 1.57], [8.21, 3.65, 10.56], [8.01, 1.54, 6.45], [8.64, 5.86, 5.77], [3.19, 0.61, 10.23], [5.49, 6.13, 4.03], [1.22, 8.44, 9.24], [0.29, 4.9, 8.31], [0.75, 6.96, 4.37], [0.15, 1.18, 9.37], [4.95, 8.56, 9.4], [2.72, 2.99, 7.69], [3.03, 6.26, 7.43], [8.5, 7.25, 9.4]], "O": [[6.92, 3.25, 6.81], [1.74, 4.66, 6.77], [6.8, 4.95, 9.79], [9.63, 10.67, 10.62], [1.23, 4.7, 1.11], [3.07, 7.97, 8.69], [9.34, 2.09, 2.65], [9.6, 5.34, 9.69], [7.48, 1.97, 10.0], [0.64, 0.21, 2.41], [3.45, 9.77, 6.46], [8.33, 6.78, 0.79], [6.89, 3.69, 1.32], [6.99, 5.79, 2.73], [1.49, 7.9, 0.68], [1.29, 5.14, 4.12], [6.62, 7.5, 9.88], [1.79, 2.04, 0.61], [4.36, 4.19, 7.2], [9.38, 4.81, 4.29], [3.71, 2.54, 9.55], [6.42, 9.93, 10.46], [5.83, 9.06, 7.59], [1.01, 3.15, 8.98], [1.35, 2.19, 6.21], [4.45, 6.89, 0.18], [5.02, 6.64, 7.73], [4.08, 1.01, 1.36], [8.62, 9.0, 8.36], [7.72, 7.5, 4.7], [6.91, 0.58, 7.85], [10.07, 7.38, 5.77], [10.21, 7.15, 2.66], [6.34, 8.11, 1.96], [3.91, 6.33, 2.75], [9.98, 2.54, 10.57], [0.81, 6.81, 8.19], [9.48, 1.05, 7.99], [4.07, 9.35, 2.81], [1.33, 10.31, 10.38], [2.62, 5.11, 9.12], [8.45, 10.46, 5.42], [4.23, 4.72, 4.67], [6.42, 3.29, 3.85], [2.02, 0.99, 8.4], [3.98, 2.39, 3.65], [6.13, 1.14, 5.51], [2.34, 7.3, 5.73], [1.39, 2.73, 3.26], [6.56, 0.82, 2.31], [9.09, 9.57, 2.55], [9.83, 4.49, 6.81], [9.42, 4.41, 1.48], [9.5, 2.11, 5.16], [3.88, 1.73, 6.57], [0.66, 9.66, 7.73], [2.6, 0.08, 4.45], [0.23, 10.3, 5.24], [3.86, 9.42, 0.25], [5.05, 7.85, 4.98], [10.17, 8.02, 10.36], [4.41, 10.65, 8.89], [7.87, 6.45, 7.6], [4.06, 3.94, 1.42], [6.53, 5.52, 5.72], [1.89, 8.18, 3.3]], "Sc": [[5.61, 10.05, 1.57], [2.95, 4.38, 3.2], [6.17, 4.91, 7.82], [9.7, 9.32, 6.6], [8.17, 3.83, 3.04], [6.38, 7.62, 6.5], [10.43, 6.16, 0.9], [0.29, 3.6, 5.25]]}}, "density": {"method": "The volume that VASP's r²SCAN+rVV10 gave after the learned potential's quench.", "known_error": "It was 4% from the measured density (root mean square) in 45 oxide glasses and dense films.", "g_per_cm3": 8.34}, "thermal_conductivity": {"method": "Calculated by the harmonic theory of Allen and Feldman, in r²SCAN+rVV10 without spin, by our plane-wave PAW DFT code. That relaxed the cell's atoms again at its volume, to 0.003 eV/Å, and found its force constants by perturbation theory, at 500 eV and Γ. They were interpolated to 4×4×4 wavevectors, with the long-ranged forces of the Born charges. A mode's diffusivity sums its couplings to the others by the heat flux, and we gave that sum's delta function a Gaussian's standard deviation of 1.1 meV, which is four spacings of the lower half of the modes. The modes have Bose–Einstein statistics, and the structure is frozen at every temperature. Anharmonicity, the long free paths of sound waves, any electrons' heat and a film's interfaces are left out.", "known_error": "It usually reads low, and it failed its check on films. For about 55 bulk oxide glasses at room temperature, it gave a median 0.8 of the measured value, and 0.65 to 1.1 for eight in ten. About a quarter of those were measured as diffusivities, which we multiplied by our own heat capacities. For 19 oxide and nitride films the median was 0.8 too, but that range was 0.5 to 1.6, and it predicted the changes between one laboratory's films no better than assuming none. In–Zn and In–Ga–Zn oxides read 0.45 to 0.75, and no oxide of Hf or Zr could be checked. Other temperatures are nearly unchecked, and the cold values can be much lower still, as Si₃N₄'s was at 100 K.", "cautions": ["Some of these results are doubtful; see the notes after them."], "at_300_k_w_per_m_k": 0.876, "along_x_y_and_z_at_300_k_w_per_m_k": [0.913, 0.857, 0.856], "by_temperature_w_per_m_k": {"100 K": 0.417, "150 K": 0.587, "200 K": 0.716, "250 K": 0.809, "300 K": 0.876, "400 K": 0.959, "500 K": 1.0, "600 K": 1.03}, "notes_on_the_results": {"cautions": ["In this cell, the Bragg reflections are near or over our limit for a glass, so there may be some crystalline order."]}}, "dielectric_response": {"method": "Perturbation theory in r²SCAN+rVV10 by our DFT code, on a shifted 2×2×2 mesh, with the ions' part from the harmonic modes at Γ. One soft mode can dominate that part in a cell.", "known_error": "These weren't themselves checked against measurements. In 356 oxide cells both constants were a median 2% above those of a method in VASP, whose static constant erred by about 25% against measured oxides. That one was 1.6 to 1.8 times too high for five of nine films with much La or Zr, and only 0.4 to 0.6 of the four highest measured constants, those of Nb₂O₅, SrTa₂O₆, LaLuO₃ and a bismuth borate.", "electronic_dielectric_constant": 4.38, "static_dielectric_constant": 20.0, "mean_born_charges_e": {"Hf": 4.95, "O": -2.49, "Sc": 3.86}}, "notes_on_the_results": {"remarks": ["1 of the 6 melts showed Bragg peaks at first, and ended amorphous only when cooled again, faster."]}, "run_times": ["r²SCAN+rVV10 relaxation, perturbation theory with a field and Allen–Feldman sums in our DFT code (101 atoms): 857 s on 16 vCPUs (AMD EPYC)."]}